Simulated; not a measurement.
{"formula": "Ag2HgSnTe2Se2", "space_group": "C2", "property": "spontaneous polarisation and its reversal", "method": {"name": "r²SCAN+rVV10, with a search for a non-polar structure from which the Berry phase could be followed, at 0 K", "program": "The DFT code, with our own scripts for that search", "known_error": "The error of these figures isn't known, since our tests against measurement counted no such run."}, "notes": ["Of six far references that were found, DFT was given only the two that a learned potential, PET-OMat, chose after relaxing each itself. No value here is the potential's.", "References were sought only in the crystal's primitive cell. An antipolar order that needs a larger cell wasn't tried, and could lie far lower, even below the crystal.", "The search can miss a real ferroelectric, as in our tests it did NaNO₂, which reverses by turning its groups.", "The values leave out spin–orbit coupling.", "The remaining notes are on the crystal's structure and ground state.", "r²SCAN+rVV10 puts Cu's and Ag's filled d levels too high, so such a compound's gap is typically 0.6 to 1.1 eV too narrow, and can close.", "With spin–orbit coupling a gap in r²SCAN+rVV10 is usually too narrow, so it needn't be nearer the real one than the gap without."], "caution": "Some of these results are doubtful; see the notes after them.", "structure": {"cell": {"a": 13.912, "b": 6.209, "c": 6.188, "beta": 115.49}, "sites": [["Ag", "4c", 0.248, 0, 0.2865], ["Hg", "2a", 0, 0.5561, 0], ["Sn", "2b", 0, 0.0571, 0.5], ["Te", "4c", 0.1367, 0.7865, 0.861], ["Se", "4c", 0.1193, 0.2726, 0.3583]], "relaxed_in": "r²SCAN+rVV10", "starting_structure": "a calculated one from the Open Quantum Materials Database"}, "values": {"spontaneous_polarisation_μC_per_cm2": null, "switching_barrier_upper_bound_meV_per_atom": null, "polar_well_depth_upper_bound_meV_per_atom": null, "ideal_switching_field_upper_bound_MV_per_cm": null}, "ground_state": {"method": "r²SCAN+rVV10", "program": "dft", "energy_above_hull_meV_per_atom": 39, "magnetic_order": "none"}, "notes_on_the_results": {"notes": ["This run failed a check, so its figures are only in these notes, as calculated, and aren't given as values. In r²SCAN+rVV10 the crystal's own gap is only 0.12 eV, under our limit of 0.15 eV, below which a Berry phase may not be converged. The non-polar structure that was found is so distant that, without a firm path to it, it says little of the polar well.", "No polarisation or barrier is given. The reference is a non-polar structure halfway to the reversed crystal, but it has no gap, or nearly none, in r²SCAN+rVV10 (whose gaps are usually too narrow). Each atom is taken straight to a nearby place of its kind in the reversed copy, so routes on which a group turns far, and most on which layers slide, aren't tried.", "Relaxed with its symmetry held, the reference has space group C2/m, and came out 195 meV per atom above the crystal.", "With its own axes and origin, it has a = 14.799 Å, b = 5.118 Å, c = 6.726 Å and beta = 109.12°, with Ag at 4e (0.25, 0.25, 0), Hg at 2c (0, 0, 0.5), Sn at 2b (0, 0.5, 0), Te at 4i (0.1128, 0, 0.2562) and Se at 4i (0.3904, 0, 0.2396).", "Another reference, in space group Immm, lies 258 meV per atom above the crystal. It gives no polarisation, since it has no gap, or nearly none, in r²SCAN+rVV10 (whose gaps are usually too narrow).", "The search found only far references, which take a large shear, or a shift of over 1.2 Å for some atom or 0.56 Å as a root mean square. A real crystal may well not switch by so long a route.", "The remaining notes are on the crystal's structure and ground state.", "The crystal's relaxation moved far from the starting structure."]}, "run_times": {"this_property": ["The learned potential PET-OMat, screening of polarisation-switching paths (8 atoms, 6 paths): 27 s on 4 vCPUs (AMD EPYC).", "r²SCAN+rVV10 relaxation, 5 runs (8 atoms): from 7 s (200 k-points, 7 steps) to 66 s (480 k-points, 7 steps) on 16 vCPUs, summing to 2.2 min.", "r²SCAN+rVV10 relaxation (8 atoms, 72 k-points, 12 steps): 52 s on 4 vCPUs (Intel Xeon).", "Together these used 41 vCPU-minutes."]}}